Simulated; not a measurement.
{"formula": "Fe5Pt6Ge", "space_group": "Immm", "property": "plasma frequency and Fermi velocity", "method": {"name": "r²SCAN", "program": "The DFT code and BoltzTraP2 26.3.1", "known_error": "In our tests on 28 metals, its plasma frequencies missed the measured ones by 13% in the median and were mostly too high, most of all in the magnets Fe and FeSn, at 1.7 and 2.6 times the measured."}, "notes": ["BoltzTraP2 interpolated the bands from 1319 irreducible k-points. The sums over the Fermi surface are at 300 K, without spin–orbit coupling. The plasma frequency is Drude's, unscreened. All electrons are taken to have one mean free path λ, which isn't calculated. Correlations that make electrons heavier are left out.", "These are the figures of the magnetic order that is given, and can change much with that order.", "The remaining notes are on the crystal's structure and ground state.", "r²SCAN puts the magnetic metals Cr, Fe and Co too low in energy beside many of their compounds, so one that has been made can seem unstable, most of all where that element is among its competing phases.", "r²SCAN can give a metal moments that are too large, or that the real one lacks, and can choose the wrong order."], "structure": {"cell": {"a": 3.889, "b": 7.432, "c": 11.701}, "sites": [["Fe", "2a", 0, 0, 0], ["Fe", "4i", 0, 0, 0.3164], ["Fe", "4j", 0.5, 0, 0.16], ["Pt", "4h", 0, 0.2408, 0.5], ["Pt", "8l", 0, 0.2565, 0.167], ["Ge", "2d", 0.5, 0, 0.5]], "relaxed_in": "r²SCAN", "starting_structure": "a calculated one from the Alexandria database"}, "values": {"plasma_frequency_eV": 4.69, "rms_fermi_velocity_1e5_m_per_s": 4.52, "resistivity_times_mean_free_path_1e-16_ohm_m2": 13.6, "lowest_plasma_frequency_eV": 4.25, "highest_plasma_frequency_eV": 5.43, "resistivity_times_mean_free_path_along_best_axis_1e-16_ohm_m2": 11.5, "resistivity_times_mean_free_path_along_worst_axis_1e-16_ohm_m2": 15.8, "spin_polarisation_of_current_percent": 57}, "ground_state": {"method": "r²SCAN", "program": "dft", "energy_above_hull_meV_per_atom": 36, "magnetic_order": "ferromagnetic"}, "notes_on_the_results": {"notes": ["The plasma frequency is 5.43 eV along b, 4.28 along a and 4.25 along c, with a root mean square of 4.69.", "The resistivity times λ is 11.5 × 10⁻¹⁶ Ω m² along b, 14.2 along a and 15.8 along c, with a harmonic mean of 13.6.", "The mean plasma frequency is 4.15 eV for the majority spin and 2.17 eV for the minority spin, which add in squares. In these sums the two spins have 0.12 and 0.46 states per eV and atom, with root-mean-square velocities of 8.69 and 2.36 × 10⁵ m/s. With one relaxation time, the current's spin polarisation is 57%, in favour of the majority spin."]}, "run_times": {"this_property": ["r²SCAN single point with band energies, 11 runs (12 atoms, 540 k-points, spin-polarised): from 28 s (bands at 78 k-points) to 59 s (bands at 330 k-points) on 16 vCPUs (AMD EPYC), summing to 8.7 min.", "BoltzTraP2, band interpolation and Boltzmann transport, 4 runs (12 atoms, 14 bands): from 21 s (78 irreducible k-points) to 51 s (1,319 irreducible k-points) on 4 vCPUs (AMD EPYC), summing to 2.5 min.", "Together these used 2.5 vCPU-hours."]}}